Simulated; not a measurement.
{"formula": "Ca2Mg2GeSi", "space_group": "P4mm", "property": "orbital make-up of the electronic states", "method": {"name": "r²SCAN, with Löwdin's projections of the states", "program": "our DFT code", "known_error": "In our tests on 61 crystals, our DFT code and VASP agreed within 0.05 eV on a centre and 1 point on a share nine times in ten, but another choice of orbitals often changes a share by 10 to 60% of itself, and typically moves a centre by 0.1 eV, or by 0.3 for an early metal's d and 0.7 for a metal's p."}, "notes": ["Our DFT code projects the states on free atoms' orbitals, made orthogonal by Löwdin's method, and our own script averages over energy, so counts and shares are approximate.", "A shell's centre is the mean energy of the middle 80% of its filled states, over all its element's atoms, and its marks are the means around their 10% and 90% points. Its count includes its share of the bonds, so a formally empty shell has one too.", "Energies are from the valence-band top, and states are counted down to −17 eV. A shell may have gaps between its marks, so its centre is a mean and needn't be a level. Weight in a distant band can pull a mark far out, and the centre too.", "The shares of the highest filled and the lowest empty state are means over any states that are degenerate with them. Those within 0.3 eV can differ, since a flatter band nearby can outweigh that state.", "The rest of the states lies in shells that aren't named, such as most elements' outer s, or in no orbital, as between the atoms. Most metals' empty p shells aren't projected on, so their neighbours' counts and shares take in part of that weight.", "The empty d shell of Ca is projected on for the shares, and not for the counts.", "The d shell of Ca is wide enough to take in part of the neighbours' states, so its weight in the filled states can be too high."], "caution": "The crystal's structure or ground state is in some doubt; see the notes after the results.", "structure": {"cell": {"a": 4.391, "c": 7.295}, "sites": [["Ca", "1a", 0, 0, 0], ["Ca", "1b", 0.5, 0.5, 0.3086], ["Mg", "2c", 0.5, 0, 0.6554], ["Ge", "1a", 0, 0, 0.4214], ["Si", "1b", 0.5, 0.5, 0.8853]], "relaxed_in": "r²SCAN", "starting_structure": "a calculated one from the Open Quantum Materials Database"}, "values": {"filled_shells": {"Ge 4s": {"electrons_per_atom": 1.7, "centre_eV": -8.31, "lower_mark_eV": -9.1, "upper_mark_eV": -5.3}, "Ge 4p": {"electrons_per_atom": 4.5, "centre_eV": -2.02, "lower_mark_eV": -3.8, "upper_mark_eV": -0.7}, "Si 3p": {"electrons_per_atom": 4.5, "centre_eV": -2.04, "lower_mark_eV": -3.8, "upper_mark_eV": -0.8}}, "shares_within_0.3_eV_of_the_valence_band_top_percent": {"Ge 4p": 44, "Si 3p": 39, "Ca 3d": 13, "the rest": 4}, "shares_within_0.3_eV_of_the_conduction_band_bottom_percent": {"Ca 3d": 57, "Ge 4p": 3, "Si 3p": 3, "the rest": 36}, "shares_of_the_highest_filled_state_percent": {"Ge 4p": 50, "Si 3p": 45, "the rest": 4}, "shares_of_the_lowest_empty_state_percent": {"Ca 3d": 76, "the rest": 24}}, "ground_state": {"method": "r²SCAN", "program": "our DFT code", "energy_above_hull_meV_per_atom": 24, "magnetic_order": "none"}, "notes_on_the_results": {"notes": ["The remaining notes are on the crystal's structure and ground state.", "In r²SCAN, a gap as narrow as this crystal's is often half the real one, or less."]}, "run_times": {"this_property": ["Our DFT code, r²SCAN single point with density of states, 2 runs (6 atoms, 196 k-points, 1,352-point k-mesh for the density of states): 28 to 29 s each on 4 vCPUs (AMD EPYC).", "Of these, the runs added for the analysis of the shells (methods run: r²SCAN) used 1.9 vCPU-minutes.", "Of these, the runs added for the analysis of the band edges (methods run: r²SCAN) used 1.9 vCPU-minutes.", "A calculation may also rest on runs that weren't added for it."]}}